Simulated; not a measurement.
{"formula": "La2Sc4Ge3O2", "space_group": "I4/mmm", "property": "a calculation that gave no result", "of": {"calculation": "magnetocrystalline anisotropy", "settings": {"functional": "r2SCAN", "self-consistent": false}}, "method": {"name": "magnetocrystalline anisotropy, for the crystal as relaxed in r²SCAN", "program": "dft"}, "notes": ["The remaining notes are on the crystal's structure and ground state.", "r²SCAN can give a metal moments that are too large, or that the real one lacks, and can choose the wrong order."], "structure": {"cell": {"a": 4.318, "c": 23.801}, "sites": [["La", "4e", 0, 0, 0.3046], ["Sc", "8g", 0, 0.5, 0.0763], ["Ge", "2a", 0, 0, 0], ["Ge", "4e", 0, 0, 0.1613], ["O", "4e", 0, 0, 0.4161]], "relaxed_in": "r²SCAN", "starting_structure": "a calculated one from the Alexandria database"}, "ground_state": {"method": "r²SCAN", "program": "dft", "energy_above_hull_meV_per_atom": 27, "magnetic_order": "ferromagnetic", "kind_of_order_is_decided_in_this_method": false}, "notes_on_the_results": {"notes": ["The anisotropy is not settled, since the spins' response to spin–orbit coupling could not be solved."]}, "run_times": {"this_calculation": ["r²SCAN single point with force-theorem magnetic anisotropy, stopped by an error (11 atoms, 243 k-points, spin-polarised): 30 s on 16 vCPUs (AMD EPYC)."]}}